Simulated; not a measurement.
{"molecule": "Ti(O)H", "what": "The cross section and rate for the ionisation of hydridooxotitanium by electrons, with its polarisability, in the gas", "formula": "HOTi", "about": "Each species is calculated as one molecule in vacuum, in its lowest form found. Molecules are chosen to fill series, and some have never been made.", "series": ["The ions of M(O)H, in the gas", "The ions of Ti(O)X, in the gas", "The ions of Ti(O)Hₙ, in the gas"], "method": {"structure": "The lowest form found of the neutral, a doublet, from starts that the learned potential OrbMol-v2 proposed. It was relaxed in ωB97X-D3(BJ), in PySCF.", "cross_section": "The binary-encounter-Bethe (BEB) model of Kim and Rudd (Phys. Rev. A 50, 3954), a formula with no fitted constant, on the binding and kinetic energies of Hartree–Fock orbitals from PySCF 2.15.1. Those are in def2-TZVP. The level with the largest share (66%) of the orbital that ωB97X-D3(BJ)'s ion lacks is moved to ωB97M-V's vertical ionisation energy, as is any that lies above that, and the others keep Hartree–Fock's energies, which are often too deep. The rates depend strongly on those levels, so they're rougher than the peak. It's the total over all the ions that a collision gives, but leaves out excitation followed by autoionisation. Orbitals of like energies are listed together. Atoms beyond Ne have that basis uncontracted, and SBKJC core potentials, after Huo and Kim (Chem. Phys. Lett. 319, 576). Ionisation from those cores is left out.", "on_G₀W₀'s_levels": "The same sum, on ωB97X-D3(BJ)'s orbitals in that basis, with their binding energies from PySCF's G₀W₀ (density-fitted, by analytic continuation), and with no level moved. Each estimates a band of the photoelectron spectrum, without spin–orbit coupling, though beyond about 20 eV a real band often breaks up into satellites. Levels that DFT puts deeper than 40 eV only keep DFT's energies, and are marked so. A level's make-up is Löwdin's, in the free atoms' orbitals. Each spin has levels of its own, which only roughly stand for the ion's multiplets.", "dipole_and_polarisability": "ωB97M-V without its VV10 term, in PySCF, with all electrons in x2c-TZVPPall and diffuse functions. The polarisability is the electronic part alone, from the dipole in small static fields."}, "checks_against_measurements": ["On 1 measured peak cross section of a transition metal's compound, BEB on Hartree–Fock's levels is off by 0.30 Å² (2.0%), but that is too few to judge. BEB on G₀W₀'s levels is off by 9.7%.", "The rates, and the cross sections away from the peak, aren't checked.", "On 23 measured first photoelectron bands of transition metals' compounds (mostly closed shells), G₀W₀ is off by a mean of 0.25 eV (2.6%) and at most 0.7 eV, which passes the limit of 5% that was set beforehand. Their deeper levels aren't checked.", "On 16 measured polarisabilities (of hydrides, halides, three metallocenes and OsO4), ωB97M-V is off by a mean of 0.31 Å³ (3.6%), which passes the limit of 6% that was set beforehand, as do its trends. It had no case like this one, so this counts as unchecked."], "doubts": ["Some of these results are doubtful; see the notes after them."], "vertical_ionisation_energy_eV": {"ωB97M-V": 8.22, "PBE0-D3(BJ)": 8.19, "r²SCAN-D4": 7.97, "B2GP-PLYP-D3(BJ)": 7.77, "CCSD(T)": 7.8}, "Hartree–Fock_orbitals_[binding_eV,kinetic_eV,electrons]": [[10.4, 19.8, 2], [11.5, 69.2, 1], [11.8, 57.7, 1], [12.1, 66.7, 1], [12.1, 91.3, 1, "moved to the ionisation energy"], [12.3, 57.1, 2], [12.7, 70.0, 1], [30.6, 83.4, 1], [31.4, 85.0, 1], [47.9, 65.3, 2], [50.5, 63.2, 2], [51.4, 65.3, 2], [78.8, 36.8, 1], [80.9, 36.7, 1], [557.4, 794.6, 2]], "BEB_cross_section_Å²": {"10 eV": 0.0877, "12 eV": 0.459, "15 eV": 1.5, "20 eV": 2.94, "30 eV": 4.61, "50 eV": 5.83, "70 eV": 6.13, "100 eV": 6.03, "200 eV": 4.95, "500 eV": 3.02, "1000 eV": 1.87}, "its_peak": {"eV": 76, "Å²": 6.14}, "BEB_rate_coefficient_for_Maxwellian_electrons_m³_per_s": {"kT = 2 eV": {"value": 2.6e-16, "with_the_methods'_highest_and_lowest_ionisation_energies": [2.6e-16, 2.9e-16]}, "kT = 3 eV": {"value": 1.9e-15, "with_the_methods'_highest_and_lowest_ionisation_energies": [1.9e-15, 2e-15]}, "kT = 5 eV": {"value": 1.1e-14, "with_the_methods'_highest_and_lowest_ionisation_energies": [1.1e-14, 1.1e-14]}, "kT = 10 eV": {"value": 4.9e-14, "with_the_methods'_highest_and_lowest_ionisation_energies": [4.9e-14, 5e-14]}}, "on_G₀W₀'s_levels": {"G₀W₀_levels_[binding_eV,kinetic_eV,electrons,make-up]": [[8.1, 100.1, 1, "95% Ti 3d"], [9.7, 22.1, 2, "65% H 1s"], [11.4, 74.2, 2, "74% O 2p"], [11.5, 60.0, 4, "74% O 2p, 22% Ti 3d"], [26.5, 86.2, 2, "83% O 2s"], [42.2, 64.6, 2, "100% Ti 3p", "DFT's"], [43.7, 63.7, 4, "96% Ti 3p", "DFT's"], [68.3, 36.4, 2, "98% Ti 3s", "DFT's"], [521.6, 793.8, 2, "100% O 1s", "DFT's"]], "BEB_cross_section_Å²": {"10 eV": 0.147, "12 eV": 0.692, "15 eV": 1.85, "20 eV": 3.36, "30 eV": 5.07, "50 eV": 6.36, "70 eV": 6.68, "100 eV": 6.57, "200 eV": 5.39, "500 eV": 3.29, "1000 eV": 2.03}, "its_peak": {"eV": 76, "Å²": 6.7}, "BEB_rate_coefficient_for_Maxwellian_electrons_m³_per_s": {"kT = 2 eV": 3.5e-16, "kT = 3 eV": 2.4e-15, "kT = 5 eV": 1.3e-14, "kT = 10 eV": 5.5e-14}, "agreement": "Its first level, at 8.05 eV, is 2% below ωB97M-V's vertical ionisation energy. Its peak is 9% above that on Hartree–Fock's levels, and its rate at kT = 3 eV is 25% above theirs."}, "in_ωB97M-V": {"dipole_moment_D": 5.14, "mean_polarisability_Å³": 6.98}, "atoms_in_ωB97X-D3(BJ)_Å": "Ti 0.000 0.000 0.000; O -0.276 -1.578 0.133; H 1.397 0.840 0.776", "notes_on_the_results": {"doubts": ["ωB97M-V is 0.42 eV from CCSD(T) for the vertical ionisation energy, so the main value is unsure."]}, "run_times": ["ωB97X-D3(BJ) relaxations of a neutral species, with its vibrations, and its single points in four functionals and with spin–orbit coupling, and its ions at that structure, its Hartree–Fock orbitals and its dipole in small fields, in PySCF (3 atoms): 197 s on 4 vCPUs (AMD EPYC).", "ωB97X-D3(BJ) single points of a neutral and its cation, with the neutral's Hartree–Fock orbitals and G0W0 levels, in PySCF (3 atoms): 41 s on 4 vCPUs (Intel Xeon)."]}